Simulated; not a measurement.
{"step": "Si2H6* → 2 SiH3*", "covered_by": "acac*, 3 in the cell, or 1.9 a nm²", "abbreviations": {"acac": "acetylacetonate, C5H7O2"}, "face": "Rh(111)", "about": "Part of a network of reactions for the thermal atomic layer deposition of Rh on itself. The slab was cut from the crystal at rev-vdW-DF2's lattice (a = 3.811 Å), and is 6.6 Å thick, with its lowest 50% of atoms held. In rev-vdW-DF2's tests of this slab with Cl, CO and an adatom, a finer k-mesh than the energies' moved an energy of adsorption by up to 0.01 eV (0.6%), a wider cell (where the site was the same) by 0.04 eV (2.1%), and more held layers by 0.06 eV (3.0%), where the percentages are of those energies' mean size. The clean slab has no moment in rev-vdW-DF2, but r²SCAN+rVV10 has a magnetic state that is 3 meV an atom lower, which isn't used.", "method": "Plane-wave PAW DFT in our DFT code. rev-vdW-DF2 made the structures and vibrations, from starts that learned potentials proposed, and r²SCAN+rVV10, optB88-vdW and RPBE are single points on those structures. optB88-vdW is close kin to rev-vdW-DF2, so their agreement shows little. RPBE has no dispersion, so it binds large fragments too weakly, to the slab and to each other. A star marks what is adsorbed. Energies are electronic, with no zero-point energy unless they say so. PET-MAD ran with D3 dispersion. The slab is Rh100, with its lowest 50 atoms held, in a cell of 1.57 nm² by 27.5 Å, with a dipole correction. Its k-mesh is 2×2 shifted for structures and 3×3 for energies, which are extrapolated from a Gaussian smearing of 0.2 eV. Each energy had a search for lower electronic states. rev-vdW-DF2's also tested for a magnet, and the other methods have spin only where it found one. In a bond or a structure the slab's atoms are marked (s) and the layer's (l), and z is from the slab's highest atom under the layer alone. Atoms count as bonded within 1.22 times the sum of their covalent radii plus 0.1 Å, and hollows of different stacking aren't told apart. Wavenumbers are with the slab held still, so by the reduced mass the stretch of a bond to one of its atoms is too low, by up to about half where that atom is much the lighter. The layer is held still too, so the stretch of a heavy atom's bond to one of its light atoms can be several times too low. The layer's copies are spectators, and whatever the equation names is added to them. Every structure has that same count, which stay whole on the slab but are arranged anew, and its energy is taken against the layer alone, as its own search arranged it, which needn't be the lowest way. What is added can squeeze the spectators into the rest of a small cell, which can cost more than on a wide face at this coverage. Only a metal atom that is added, bare or in a complex, may bond to spectators, and not if one of its ligands is their like. Any other bond to one counts as another species, and so as another step. Whether such a layer would form, or last at a process's temperature, isn't tested here. Each reactant and product is at its lowest found, in a cell of its own with the whole layer. But Si2H6* was sought by landing the free molecule, so a lower form may lie behind a barrier. A path may pass through such a form, and the values still count from the given one.", "the_layer_alone_in_rev-vdW-DF2": {"copies_by_their_bonds": {"C to 1 Rh (×3); O to 1 Rh; O to 2 Rh": 3}}, "search": "The learned potential PET-MAD began 36 scans and 80 guesses with the bonds half made, and refined the lowest.", "known_errors": ["Against 15 barriers of small molecules on Ru, Rh, Ir and NiAl, derived from measurements (three are those of functionals that match molecular beams, one of them RPBE), the mean absolute error was 0.41 eV (46% of the mean size) in rev-vdW-DF2, 0.50 (55%) in r²SCAN+rVV10, 0.35 (39%) in optB88-vdW and 0.16 (18%) in RPBE. On average rev-vdW-DF2 put the 7 from the gas 0.56 eV (77%) too low, the 5 splittings on the surface 0.29 eV (31%) too low and the 3 recombinations 0.28 eV (22%) too high. In rev-vdW-DF2, 29 differences between them of over 0.2 eV (0.87 on average) were 58% off, and 86% had the right sign. So rev-vdW-DF2 missed our pass mark (0.2 eV and 25%, with differences under 50% off and 85% right in sign). RPBE met it. Trends between faces are barely tested. No measured case had a halogen, a precursor or a large ligand, or was on Mo or a silicide.", "That check is of clean faces. Among spectators only two values were checked, water's binding among O on Ru and CO's barrier to burning among O on Rh (with 0.44 of a layer, against the measured 0.5), and the mean absolute error was 0.18 eV (20% of the mean size) in rev-vdW-DF2, 0.33 (37%) in r²SCAN+rVV10, 0.18 (21%) in optB88-vdW and 0.27 (30%) in RPBE. These are too few for a pass.", "A lower arrangement may exist. A fragment that is no step's reactant has seldom had such a start.", "Of 161 random states and tops on covered faces, a search twice as long from another seed found one lower by over 0.1 eV for 29 (18%), by 1.12 eV at most, and only a higher one for 25. It found one for 1 of the 2 that had none.", "In 14 random cases with no spin in the narrower cells, VASP's r²SCAN+rVV10 gave the saddles' heights over their two ends within 0.008 eV of this program's on average (1.0% of their mean size), and 0.04 eV at worst."], "outcome": "Its barrier is unknown, which doesn't show that the step is slow. DFT converged no saddle on the lowest proposed path, and gave no sound estimate of its top.", "reaction_energy_eV": {"covered": {"rev-vdW-DF2": -3.76, "r²SCAN+rVV10": -4.44, "optB88-vdW": -3.12, "RPBE": -2.54, "range": "1.90 eV, 55% of their mean size (1.32 eV without RPBE)", "signs": "agree"}}, "doubts": ["Some of these results are doubtful; see the notes after them."], "notes_on_the_results": {"doubts": ["In rev-vdW-DF2 1 of 4 starts of Si2H6* didn't stay as they were. The lowest of those became SiH3SiH* + 2 H*, 2.01 eV below the given state, which may be short-lived.", "On PET-MAD 43 of 56 starts of Si2H6* broke up, so it may split where it reaches the slab, as most of those starts put it in a ready hole in the layer. Its state is only the lowest that stayed whole.", "In rev-vdW-DF2 2 of 4 starts of SiH3* didn't stay as they were. The lowest of those became SiH2* + H*, 0.27 eV below the given state, which may be short-lived."]}, "run_times": ["a search for a fragment's layers with the learned potential PET-MAD (226 atoms): 5,466 s on 16 vCPUs (AMD EPYC).", "anneals by molecular dynamics, and relaxations with a learned potential, and not DFT (142 atoms): 129 s on one shared H100.", "relaxations with a learned potential, and not DFT (142 atoms): 2 s on one shared H100.", "rev-vdW-DF2 relaxation of a slab in our DFT code, 4 runs (142 atoms): 173 to 250 s each on 16 vCPUs (AMD EPYC).", "a run of our DFT code that needed more memory (142 atoms): 953 s on 16 vCPUs (AMD EPYC).", "rev-vdW-DF2 single point on a slab in our DFT code, with a search for lower electronic states (142 atoms): 484 s on 32 vCPUs (AMD EPYC).", "a search for a fragment's poses with the learned potential PET-MAD (108 atoms): 312 s on 16 vCPUs (AMD EPYC).", "a search for a fragment's poses among spectators with the learned potential PET-MAD (150 atoms): 1,280 s on 16 vCPUs (Intel Xeon).", "a search for a step's saddles with the learned potential PET-MAD (150 atoms): 5,377 s on 16 vCPUs (AMD EPYC).", "rev-vdW-DF2 search for a saddle and its ends in our DFT code, with the learned potential PET-MAD choosing the steps (150 atoms): 27,523 s on 16 vCPUs (Intel Xeon).", "r²SCAN+rVV10 single point on a slab in our DFT code, with a search for lower electronic states (142 atoms): 401 s on 16 vCPUs (AMD EPYC).", "optB88-vdW single point on a slab in our DFT code, with a search for lower electronic states (142 atoms): 140 s on 16 vCPUs (AMD EPYC).", "RPBE single point on a slab in our DFT code, with a search for lower electronic states (142 atoms): 102 s on 16 vCPUs (AMD EPYC).", "rev-vdW-DF2 single point on a slab in our DFT code, with a search for lower electronic states (142 atoms): 120 s on 16 vCPUs (Intel Xeon).", "rev-vdW-DF2 relaxation of a held top in our DFT code, with the learned potential PET-MAD choosing the steps (150 atoms): 1,857 s on 16 vCPUs (Intel Xeon)."]}